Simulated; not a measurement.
{"formula": "SrY4Te6", "space_group": "Cmcm", "property": "electric field gradients and quadrupole couplings", "method": {"name": "r²SCAN+rVV10", "program": "dft", "known_error": "In our tests on 74 crystals, 83 quadrupole couplings of various elements lay typically 10% from the measured ones, and within 25% four times in five, though small ones can be far off."}, "notes": ["The gradients are for atoms at rest. Vzz is the tensor's principal value of largest size. A coupling is the size of eQVzz/h, for the isotope's tabulated quadrupole moment Q (Stone, IAEA, INDC(NDS)-0833, 2021). A site's number counts its element's sites in the structure's order.", "Spin–orbit coupling is left out, which can move the gradients at and beside Te. In our tests it moved some heavy elements' by next to nothing, and Bi's in Bi₂Se₃ by over half."], "caution": "Some of these results are doubtful; see the notes after them.", "values": {"sites": {"Sr": {"Vzz_1e21_V_per_m2": 5.33, "asymmetry": 0.42, "Vzz_axis": "along c", "isotope": "87Sr", "quadrupole_coupling_size_MHz": 39.3, "highest_NQR_line_MHz": 6.46}, "Y1": {"Vzz_1e21_V_per_m2": null}, "Y2": {"Vzz_1e21_V_per_m2": -3.6, "asymmetry": 0.1}, "Te1": {"Vzz_1e21_V_per_m2": -2.6, "asymmetry": 0.82}, "Te2": {"Vzz_1e21_V_per_m2": -7.74, "asymmetry": 0.74}, "Te3": {"Vzz_1e21_V_per_m2": null}, "Te4": {"Vzz_1e21_V_per_m2": -2.98, "asymmetry": 0.29}}}, "structure": {"cell": {"a": 4.367, "b": 14.318, "c": 22.47}, "sites": [["Sr", "4c", 0, 0.1596, 0.25], ["Y", "8f", 0, 0.0906, 0.6267], ["Y", "8f", 0, 0.3592, 0.5376], ["Te", "4a", 0, 0, 0], ["Te", "4c", 0, 0.8287, 0.25], ["Te", "8f", 0, 0.2689, 0.0887], ["Te", "8f", 0, 0.4519, 0.6605]], "relaxed_in": "r²SCAN+rVV10", "starting_structure": "a calculated one from the Alexandria database"}, "ground_state": {"method": "r²SCAN+rVV10", "program": "dft", "energy_above_hull_meV_per_atom": 31, "magnetic_order": "none"}, "notes_on_the_results": {"notes": ["In 10²¹ V/m², Vzz comes out as −0.3 (asymmetry 0.98) at Y1 and +1.14 (asymmetry 0.95) at Te3. That isn't given as a value, since it changes much with the k-points.", "At Y2, Te1, Te2 and Te4, a coarser mesh of k-points may change the gradient by up to a quarter, or by 0.04 × 10²¹ V/m² where it is small.", "Where the asymmetry is near 1, Vzz's sign and axis say little."]}, "run_times": {"this_property": ["r²SCAN+rVV10 single point with electric field gradients, 2 runs (22 atoms): 59 s (160 k-points) and 73 s (300 k-points) on 16 vCPUs (Intel Xeon)."]}}